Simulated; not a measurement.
{"formula": "FeTaNb2Se10", "space_group": "Pm", "property": "magnetic ground state among collinear orders", "method": {"name": "r²SCAN+rVV10", "program": "dft", "known_error": "On metals of V to Ni other than oxides and halides in our tests, it told rightly whether a magnet has a net moment or is an antiferromagnet in 82 of 96, made strong magnets' net moments 14% too large on average, and gave moments to 13 of 22 that have no magnetic order. Its competing phases and elements may have used any of our builds. Put on one zero, their energies agreed within 0.13 meV per atom in nine of ten, but about one magnetic run in fifty ended in another state."}, "notes": ["The moments are spins alone, and a site's is that within a sphere whose radius is about 0.4 of its atom's shortest bond.", "A label such as Nb1 counts that element's sites, in the structure's order.", "The values with spin–orbit coupling rest on a further run, with no atom moved and the spins started along c. All the others leave it out.", "The polarisation is averaged over about 0.1 eV.", "Moments that are too large can reverse the polarisation's sign, as they do in iron.", "In our tests, without rVV10, r²SCAN made most magnetic metals' net moments too large, a few by over half. A weak moment can be several times too large, and even a large one may not be real.", "Without a U, r²SCAN+rVV10 can turn an insulating sulfide or selenide with moments into a metal, as r²SCAN did GaV₄S₈ in our tests, though most such metals had no gap in HSE06 either."], "caution": "Some of these results are doubtful; see the notes after them.", "values": {"magnetic_order": "ferromagnetic", "kind_of_order_is_decided_in_this_method": false, "net_moment_μB_per_formula_unit": 2.42, "magnetisation_T": 0.091, "site_moments_μB": {"Fe": 2.73, "Ta": -0.23, "Nb1": 0.06, "Nb2": 0.04, "Se10": -0.07}, "spin_polarisation_at_fermi_level_percent": 35, "with_spin_orbit": {"sizes_of_spin_moments_μB": {"Fe": 2.74, "Ta": 0.22}, "net_spin_moment_μB_per_formula_unit": 2.44}, "without_it_on_the_same_k_points": {"sizes_of_spin_moments_μB": {"Fe": 2.74, "Ta": 0.23}, "net_spin_moment_μB_per_formula_unit": 2.43}, "list_of_orders": [{"order": "spins opposed in none of the Fe–Fe pairs at 3.50 Å, all at 9.22 Å and all at 10.55 Å", "energy_meV_per_magnetic_atom": -2.1}, {"order": "spins opposed in none of the Fe–Fe pairs at 3.50 Å, none at 9.22 Å and all at 10.55 Å", "energy_meV_per_magnetic_atom": -1.8}, {"order": "parallel spins", "energy_meV_per_magnetic_atom": 0}, {"order": "spins opposed in none of the Fe–Fe pairs at 3.50 Å, all at 9.22 Å and none at 10.55 Å", "energy_meV_per_magnetic_atom": 0.6}, {"order": "spins opposed in all of the Fe–Fe pairs at 3.50 Å, all at 9.22 Å and none at 10.55 Å", "energy_meV_per_magnetic_atom": 11.0}]}, "structure": {"cell": {"a": 9.218, "b": 3.503, "c": 10.546, "beta": 114.74}, "sites": [["Fe", "1a", 0, 0, 0], ["Ta", "1b", 0.0906, 0.5, 0.8245], ["Nb", "1a", 0.2738, 0, 0.5553], ["Nb", "1b", 0.8328, 0.5, 0.279], ["Se", "1a", 0.048, 0, 0.2859], ["Se", "1a", 0.3046, 0, 0.8248], ["Se", "1a", 0.6013, 0, 0.1503], ["Se", "1a", 0.7081, 0, 0.3962], ["Se", "1a", 0.8706, 0, 0.7367], ["Se", "1b", 0.0586, 0.5, 0.5509], ["Se", "1b", 0.2084, 0.5, 0.0813], ["Se", "1b", 0.3902, 0.5, 0.4326], ["Se", "1b", 0.5096, 0.5, 0.6772], ["Se", "1b", 0.8074, 0.5, 1.0088]], "relaxed_in": "r²SCAN+rVV10", "starting_structure": "a calculated one from the Materials Project"}, "ground_state": {"method": "r²SCAN+rVV10", "program": "dft", "energy_above_hull_meV_per_atom": 15}, "notes_on_the_results": {"notes": ["By their coarse meshes of k-points, the list's energies can be several meV off.", "The magnetic order is undecided, since the lowest states are too close to rank with confidence. One of them has opposed spins and no net moment, and the values are for another.", "This is the lowest state found from 11 collinear starts. The list's distances and energies, per Fe, are from rougher runs with fewer k-points, on the structure relaxed from parallel spins. With the full k-points, and relaxed only where that promised a gain, the best other state lies 0.7 meV per Fe higher. The list leaves out further states, from +11.0 up."]}}